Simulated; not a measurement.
{"formula": "HfTiIr2As2", "space_group": "Pm", "property": "orbital make-up of the electronic states", "method": {"name": "r²SCAN, with Löwdin's projections of the states", "program": "our DFT code", "known_error": "In our tests on 61 crystals, our DFT code and VASP agreed within 0.05 eV on a centre and 1 point on a share nine times in ten, but another choice of orbitals often changes a share by 10 to 60% of itself, and typically moves a centre by 0.1 eV, or by 0.3 for an early metal's d and 0.7 for a metal's p."}, "notes": ["Our DFT code projects the states on free atoms' orbitals, made orthogonal by Löwdin's method, and our own script averages over energy, so counts and shares are approximate.", "A shell's centre is the mean energy of the middle 80% of its filled states, over all its element's atoms, and its marks are the means around their 10% and 90% points. Its count includes its share of the bonds, so a formally empty shell has one too.", "Energies are from the valence-band top, and states are counted down to −12 eV, or −17 for Hf 5d, Ti 3d, As 4s and As 4p. A shell may have gaps between its marks, so its centre is a mean and needn't be a level. Weight in a distant band can pull a mark far out, and the centre too.", "The shares of the highest filled and the lowest empty state are means over any states that are degenerate with them. Those within 0.3 eV can differ, since a flatter band nearby can outweigh that state.", "The remaining notes are on the crystal's structure and ground state.", "The ground state's band edges weren't searched for again with spin–orbit coupling, so its gap with that may be too wide. The ground state's two gaps alone don't show whether spin–orbit coupling has inverted the bands.", "With spin–orbit coupling a gap in r²SCAN is usually too narrow, unless the bands are inverted, so it needn't be nearer the real one than the gap without."], "caution": "Some of these results are doubtful; see the notes after them.", "structure": {"cell": {"a": 8.488, "b": 4.245, "c": 12.725, "beta": 109.46}, "sites": [["Hf", "1a", 0, 0, 0], ["Hf", "1a", 0.2513, 0, 0.4964], ["Hf", "1a", 0.5029, 0, 0.9988], ["Hf", "1b", 0.1235, 0.5, 0.746], ["Ti", "1a", 0.7471, 0, 0.4947], ["Ti", "1b", 0.3776, 0.5, 0.2488], ["Ti", "1b", 0.6259, 0.5, 0.7447], ["Ti", "1b", 0.875, 0.5, 0.2501], ["Ir", "1a", 0.1875, 0, 0.8736], ["Ir", "1a", 0.442, 0, 0.3694], ["Ir", "1a", 0.6865, 0, 0.8666], ["Ir", "1a", 0.9314, 0, 0.3714], ["Ir", "1b", 0.0656, 0.5, 0.1306], ["Ir", "1b", 0.3212, 0.5, 0.6243], ["Ir", "1b", 0.5674, 0.5, 0.1288], ["Ir", "1b", 0.8047, 0.5, 0.6169], ["As", "1a", 0.1262, 0, 0.2507], ["As", "1a", 0.3776, 0, 0.7474], ["As", "1a", 0.6267, 0, 0.2486], ["As", "1a", 0.871, 0, 0.7428], ["As", "1b", 0.2522, 0.5, 0.0022], ["As", "1b", 0.5006, 0.5, 0.4936], ["As", "1b", 0.7512, 0.5, 0.9977], ["As", "1b", 0.9971, 0.5, 0.4958]], "relaxed_in": "r²SCAN", "starting_structure": "a calculated one from the Open Quantum Materials Database"}, "values": {"filled_shells": {"Hf 5d": {"electrons_per_atom": 3.0, "centre_eV": -2.76, "lower_mark_eV": -7.3, "upper_mark_eV": -0.5}, "Ti 3d": {"electrons_per_atom": 2.8, "centre_eV": -1.92, "lower_mark_eV": -5.1, "upper_mark_eV": -0.4}, "Ir 5d": {"electrons_per_atom": 8.0, "centre_eV": -3.09, "lower_mark_eV": -5.1, "upper_mark_eV": -1.3}, "As 4s": {"electrons_per_atom": 1.6, "centre_eV": -11.84, "lower_mark_eV": -12.4, "upper_mark_eV": -7.1}, "As 4p": {"electrons_per_atom": 3.7, "centre_eV": -4.08, "lower_mark_eV": -6.2, "upper_mark_eV": -0.8}}, "shares_within_0.3_eV_of_the_valence_band_top_percent": {"Ti 3d": 39, "Hf 5d": 28, "As 4p": 15, "Ir 5d": 12, "the rest": 6}, "shares_within_0.3_eV_of_the_conduction_band_bottom_percent": {"As 4s": 41, "Ti 3d": 9, "Hf 5d": 4, "Ir 5d": 2, "As 4p": 1, "the rest": 43}, "shares_of_the_highest_filled_state_percent": {"Ti 3d": 50, "Hf 5d": 35, "As 4p": 8, "Ir 5d": 1, "the rest": 6}, "shares_of_the_lowest_empty_state_percent": {"As 4s": 50, "the rest": 50}}, "ground_state": {"method": "r²SCAN", "program": "our DFT code", "energy_above_hull_meV_per_atom": 9, "magnetic_order": "none"}, "notes_on_the_results": {"notes": ["The rest of the states lies in shells that aren't named, such as most elements' outer s, or in no orbital, as between the atoms. At the conduction-band bottom it is so large that the named shells are a poor description. Most metals' empty p shells aren't projected on, so their neighbours' counts and shares take in part of that weight.", "These states are calculated without spin–orbit coupling, which would split Hf 5d and Ir 5d, and could mix or swap the make-up of the band edges.", "The remaining notes are on the crystal's structure and ground state.", "In r²SCAN, a gap as narrow as this crystal's is often half the real one, or less."]}, "run_times": {"this_property": ["Our DFT code, r²SCAN single point with density of states (24 atoms, 84 k-points, 455-point k-mesh for the density of states): 10 min on 16 vCPUs (Intel Xeon)."]}}